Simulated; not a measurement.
{"step": "HfHCp(NH)Cl* → HfHCpCl* + NH*", "abbreviations": {"Cp": "cyclopentadienyl, C5H5"}, "face": "HfN(100)", "about": "Part of a network of reactions for the thermal atomic layer deposition of HfN on itself. The slab was cut from the crystal at rev-vdW-DF2's lattice (a = 4.529 Å), and is 6.9 Å thick, with its lowest 50% of atoms held and Hf and N outermost. In rev-vdW-DF2 it had the lowest surface energy of 6 endings with the film's own formula, of 6 low-index faces that aren't polar, each in its smallest cell. In rev-vdW-DF2's tests of this slab with Cl, CO and an adatom, a finer k-mesh than the energies' moved an energy of adsorption by up to 0.02 eV (1.1%), a wider cell (where the site was the same) by 0.01 eV (0.6%), and more held layers by 0.07 eV (3.0%), where the percentages are of those energies' mean size. Its low work function can bring the program's warning of density in the vacuum, but 7.5 Å more vacuum moved the energies of NH₃, NH₂ and Br by at most 0.001 eV (0.1% of their binding). Vibrations are taken on a rigid slab, so by the reduced mass the stretch of a bond to one of its N, other than H's, can be a quarter or more too low.", "method": "Plane-wave PAW DFT in our DFT code. rev-vdW-DF2 made the structures and vibrations, from starts that learned potentials proposed, and r²SCAN+rVV10, optB88-vdW and RPBE are single points on those structures. optB88-vdW is close kin to rev-vdW-DF2, so their agreement shows little, and RPBE has no dispersion, so it binds large fragments too weakly. A star marks what is adsorbed. Each fragment is alone in its cell on a clean face, where a film that grows is crowded and rough. Energies are electronic, with no zero-point energy unless they say so. The slab is Hf40N40, with its lowest 40 atoms held, in a cell of 1.03 nm² by 25 Å, with a dipole correction. Its k-mesh is 2×2 shifted for structures and 3×3 for energies, which are extrapolated from a Gaussian smearing of 0.2 eV. Each energy had a search for lower electronic states. rev-vdW-DF2's also tested for a magnet, and the other methods have spin only where it found one. Wavenumbers are with the slab held still, so by the reduced mass the stretch of a bond to one of its atoms is too low, by up to about half where that atom is much the lighter. Reactants and products are each at their lowest found, and apart, from runs that aren't among those timed here. Atoms count as bonded within 1.22 times the sum of their covalent radii plus 0.1 Å, and hollows of different stacking aren't told apart.", "search": "The learned potential PET-MAD began 18 scans and 40 guesses with the bonds half made, and refined the lowest, which it also tried at 24 other places. Another learned potential climbed from 32 copies of the lowest tops. DFT tried 1 of the lowest paths, and a lower one may exist. Moves between sites and conformers are taken to be faster than the step. One calculator jumped between all these structures, which is the likely cause of any warning on its trajectory's energy.", "known_errors": ["Against 15 barriers of small molecules on Ru, Rh, Ir and NiAl, derived from measurements (three are those of functionals that match molecular beams, one of them RPBE), the mean absolute error was 0.41 eV (46% of the mean size) in rev-vdW-DF2, 0.50 (55%) in r²SCAN+rVV10, 0.35 (39%) in optB88-vdW and 0.16 (18%) in RPBE. On average rev-vdW-DF2 put the 7 from the gas 0.56 eV (77%) too low, the 5 splittings on the surface 0.29 eV (31%) too low and the 3 recombinations 0.28 eV (22%) too high. In rev-vdW-DF2, 29 differences between them of over 0.2 eV (0.87 on average) were 58% off, and 86% had the right sign. So rev-vdW-DF2 missed our pass mark (0.2 eV and 25%, with differences under 50% off and 85% right in sign). RPBE met it. Trends between faces are barely tested. No measured case had a halogen, a precursor or a large ligand, or was on Mo or a silicide.", "In all 26 whole reactions that were checked against tabulated enthalpies (of metal halides, carbonyls and RuO₄), all four methods put the way from the gaseous precursor to the film too far uphill, by a mean 1.6 to 1.9 eV a molecule (47% to 57% of the mean size). Their spread doesn't show this error, and how it's shared among the steps is unknown.", "A random 162 steps were searched again on PET-MAD alone, about three times as hard and from another seed. In rev-vdW-DF2 its top was over 0.1 eV lower (about 14% of a typical barrier) in 24, and that much higher in 11. Only 10 of the lower ones were converged saddles that lead to the products, and those were at most 0.5 eV lower.", "As a test of the program alone, VASP made r²SCAN+rVV10 single points on the same structures for 1099 steps of smaller fragments without spin. Its barriers differed from our DFT code's by a mean 0.004 eV (0.6% of their mean size), and by at most 0.03."], "outcome": "The top is a saddle that was converged on DFT's forces, with a negative curvature along its mode. DFT relaxations from its two sides gave the structures before and after it. Those could stop at 0.05 eV/Å, so either may be a shelf and no true minimum.", "top_above_the_reactants_eV": {"rev-vdW-DF2": 1.68, "r²SCAN+rVV10": 1.74, "optB88-vdW": 1.69, "RPBE": 1.86, "range": "0.18 eV, 10% of their mean size (0.06 eV without RPBE)"}, "reaction_energy_eV": {"rev-vdW-DF2": 1.43, "r²SCAN+rVV10": 1.4, "optB88-vdW": 1.4, "RPBE": 1.33, "range": "0.10 eV, 7% of their mean size (0.03 eV without RPBE)", "signs": "agree"}, "rates": {"about": "By transition-state theory, at kT/h over the highest in free energy of the top and the two sides, with no tunnelling, diffusion or count of equivalent paths. Where two fragments meet, a constant is per site, and is to be multiplied by both coverages. The adsorbate's atoms vibrate harmonically on a rigid slab, with imaginary modes and those under 50 cm⁻¹ raised to that, which understates the entropy of what is loosely bound.", "°C": [200, 300, 400], "forward": {"rev-vdW-DF2_zero_point_change_to_the_top_eV": -0.05, "rev-vdW-DF2_prefactor_over_the_top_at_300_°C_per_s": "4.2e+12", "log10_rate_constant_per_s": {"rev-vdW-DF2": [-4.8, -1.7, 0.4], "r²SCAN+rVV10": [-5.4, -2.2, 0.0], "optB88-vdW": [-4.9, -1.8, 0.4], "RPBE": [-6.7, -3.3, -0.9], "range": [1.9, 1.6, 1.3], "range_without_RPBE": [0.6, 0.5, 0.4]}}, "backward": {"rev-vdW-DF2_zero_point_change_to_the_top_eV": -0.01, "rev-vdW-DF2_prefactor_over_the_top_at_300_°C_per_s": "1.9e+12", "log10_rate_constant_per_s": {"rev-vdW-DF2": [9.8, 10.2, 10.5], "r²SCAN+rVV10": [8.8, 9.4, 9.9], "optB88-vdW": [9.3, 9.8, 10.2], "RPBE": [6.7, 7.7, 8.4], "range": [3.1, 2.5, 2.1], "range_without_RPBE": [1.0, 0.8, 0.6]}}}, "in_rev-vdW-DF2": {"apart": {"HfHCp(NH)Cl*": "Hf to 4 Hf and 1 N; Cl to 1 Hf; H to 1 Hf; N to 1 Hf", "HfHCpCl*": "Hf to 4 Hf and 1 N; C to 1 Hf; Cl to 1 Hf; H to 1 Hf", "NH*": "N to 1 Hf"}, "along_the_path": {"before": {"eV_against_the_top_on_the_structures_mesh": -1.69, "parting_Hf1–N14_Å": 2.06, "bonded": "Hf to 4 Hf and 1 N; Cl to 1 Hf; H to 1 Hf; N to 1 Hf"}, "top": {"eV_against_the_top_on_the_structures_mesh": 0.0, "parting_Hf1–N14_Å": 3.19, "bonded": "Hf to 4 Hf and 1 N; C to 1 Hf; Cl to 1 Hf; H to 1 Hf; N to 2 Hf"}, "after": {"eV_against_the_top_on_the_structures_mesh": -0.25, "parting_Hf1–N14_Å": 3.77, "bonded": "Hf to 4 Hf and 1 N; C to 1 Hf; Cl to 1 Hf; H to 1 Hf; N to 2 Hf"}}, "at_the_top": {"bonds_to_the_slab_Å": {"Hf1–N(s)": [2.21], "Hf1–Hf(s)": [3.07, 3.16, 3.23, 3.24], "C2–Hf(s)": [2.82], "Cl12–Hf(s)": [2.62], "H13–Hf(s)": [2.02], "N14–Hf(s)": [2.03, 2.55]}, "own_bonds_Å": {"Hf1–C2": 2.43, "Hf1–C4": 2.43, "C2–C4": 1.44, "Hf1–C6": 2.46, "C4–C6": 1.42, "Hf1–C8": 2.51, "C6–C8": 1.43, "Hf1–C10": 2.49, "C2–C10": 1.43, "C8–C10": 1.41, "Hf1–Cl12": 2.51, "Hf1–H13": 1.93}, "bader_charge_e": -1.35, "bader_charges_e": {"Hf1": 1.68, "C2": -0.29, "C4": -0.17, "C6": -0.16, "C8": -0.14, "C10": -0.12, "Cl12": -0.72, "N14": -1.38}, "work_function_eV": {"clean": 2.87, "with_it": 3.2}, "d_band_centre_of_the_bonded_atoms_when_clean_eV": 1.44, "largest_move_of_a_slab_atom_Å": 0.28, "wavenumbers_cm-1": "240i 57 67 76 87 99 108 139 184 215 268 272 282 307 379 561 587 591 619 662 744 768 788 812 828 854 877 966 991 1035 1048 1095 1111 1228 1325 1344 1398 1406 1442 2968 3128 3136 3143 3149 3376", "structure_Å": "Hf1 0.00 0.00 2.18; C2 -1.06 -2.10 2.79; H3 -1.63 -2.84 2.21; C4 0.33 -2.20 3.15; H5 1.06 -2.88 2.71; C6 0.58 -1.28 4.20; H7 1.55 -1.10 4.66; C8 -0.65 -0.63 4.52; H9 -0.78 0.14 5.28; C10 -1.65 -1.13 3.67; H11 -2.70 -0.82 3.65; Cl12 1.04 2.25 2.56; H13 -1.69 0.91 1.97; N14 3.11 -0.57 1.81; H15 3.16 0.10 2.59; Hf(s) -2.13 1.06 0.00; Hf(s) 0.97 2.13 -0.06; Hf(s) 2.06 -0.99 0.13; Hf(s) -1.04 -2.00 -0.02; N(s) 0.00 0.08 -0.02; Hf(s) 4.89 0.00 0.07"}}, "run_times": ["a search for a fragment's poses with the learned potential PET-MAD (95 atoms): 634 s on 16 vCPUs (AMD EPYC).", "a search for a step's saddles with the learned potential PET-MAD (95 atoms): 987 s on 16 vCPUs (AMD EPYC).", "rev-vdW-DF2 search for a saddle and its ends in our DFT code, with the learned potential PET-MAD choosing the steps (95 atoms): 2,205 s on 16 vCPUs (Intel Xeon).", "rev-vdW-DF2 relaxation of a slab in our DFT code (80 atoms): 41 s on 16 vCPUs (AMD EPYC).", "rev-vdW-DF2 single point on a slab in our DFT code, with a search for lower electronic states, 3 runs (80 to 95 atoms): 50 to 690 s each on 16 vCPUs (AMD EPYC, Intel Xeon).", "r²SCAN+rVV10 single point on a slab in our DFT code, with a search for lower electronic states, 2 runs (80 to 95 atoms): 185 to 324 s each on 16 vCPUs (AMD EPYC, Intel Xeon).", "optB88-vdW single point on a slab in our DFT code, with a search for lower electronic states, 2 runs (80 to 95 atoms): 68 to 281 s each on 16 vCPUs (AMD EPYC, Intel Xeon).", "RPBE single point on a slab in our DFT code, with a search for lower electronic states, 2 runs (80 to 95 atoms): 60 to 145 s each on 16 vCPUs (AMD EPYC, Intel Xeon).", "searches for saddles and their ends with a learned potential, and not DFT (95 atoms): 31 s on one shared H100.", "rev-vdW-DF2 force constants of an adsorbate by finite differences in our DFT code, 3 runs (95 atoms): 900 to 1,496 s each on 16 vCPUs (Intel Xeon)."]}